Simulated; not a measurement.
{"formula": "CeOBr", "space_group": "P4/nmm", "property": "effective masses", "method": {"name": "r²SCAN+rVV10 without spin–orbit coupling or phonons, as the bare bands' conductivity masses, averaged over each edge's carriers at 300 K", "program": "The DFT code and BoltzTraP2 26.3.1", "known_error": "We have no test on magnets or on bands as narrow as its holes', whose masses depend strongly on the functional, and whose real carriers often hop as small polarons."}, "notes": ["A carrier's mass is the harmonic mean over directions.", "The distance to the next band is the least at one k-point, among the states within 0.1 eV of the edge.", "The masses are averaged over magnetic domains.", "A density-of-states mass is that of one band with both spins which would hold as many carriers.", "The moments are held in their order, which a real crystal may have lost at 300 K. Another order, even of nearly the same energy, can halve or double a heavy mass.", "Values are capped at 50 mₑ. A heavier mass is only rough, and the interpolation's noise can make it far too light.", "The remaining notes are on the crystal's structure and ground state.", "r²SCAN leaves the 4f electron of trivalent Ce at the Fermi level, which can make an insulator a metal. A partly filled 4f shell has several states in r²SCAN, and a calculation can end in one that is up to 0.1 eV per atom above the lowest.", "Beside the open 4f shell of trivalent Ce, Eu or Yb, the gap in r²SCAN+rVV10 usually opens at the 4f levels, and was 4 to 8 times too narrow in our tests on five oxides.", "r²SCAN+rVV10 can choose the wrong magnetic order, or give one to a crystal that really has none."], "caution": "Some of these results are doubtful; see the notes after them.", "values": {"electron_mass_mₑ": 2.0, "electron_masses_by_direction_mₑ": {"in the ab plane": 1.6, "along c": 4.5}, "electron_density_of_states_mass_mₑ": 1.2, "effective_density_of_conduction_states_at_300_K_per_cm3": 3.4e+19, "conduction_bottom_at": "Γ", "distance_to_the_next_conduction_band_of_its_spin_eV": 0.07, "distance_to_the_conduction_bottom_of_the_other_spin_eV": 0.53, "hole_mass_mₑ": 17, "hole_masses_by_direction_mₑ": {"in the ab plane": 11, "along c": "over 50"}, "hole_density_of_states_mass_mₑ": 8.3, "effective_density_of_valence_states_at_300_K_per_cm3": 6e+20, "valence_top_at": "Z", "distance_to_the_next_valence_band_of_its_spin_eV": 0.0, "distance_to_the_valence_top_of_the_other_spin_eV": "over 3"}, "structure": {"origin_choice": 2, "cell": {"a": 4.093, "c": 7.401}, "sites": [["Ce", "2c", 0.25, 0.25, 0.16], ["O", "2a", 0.75, 0.25, 0], ["Br", "2c", 0.25, 0.25, 0.6392]], "relaxed_in": "r²SCAN+rVV10", "starting_structure": "a calculated one from the Materials Project"}, "ground_state": {"method": "r²SCAN+rVV10", "program": "dft", "energy_above_hull_meV_per_atom": 0, "magnetic_order": "ferromagnetic", "kind_of_order_is_decided_in_this_method": false}, "notes_on_the_results": {"notes": ["The valence band comes within 0.02 eV of its top at Γ too.", "Holes, whose edge lies at Z: 11.2 mₑ in the ab plane and 680 along c, with a harmonic mean of 16.6. Their band comes within 0.02 eV of that edge at Γ, where the gap counts as direct. Their density-of-states mass, that of one band with both spins which would hold as many carriers as all their valleys do, is 8.28 mₑ. At the edge's own wavevector, the next band of its spin lies 0.12 eV lower. Among the states within 0.1 eV of the edge, that vertical distance falls to zero. The other spin's edge lies about 3.00 eV lower.", "HSE06 puts the valence top at R, so the holes' masses may differ from these.", "The gap of these bands, 0.47 eV, is well under HSE06's, 2.93, so their edges may be other states than the real ones, or have other shapes.", "The conduction band may be cerium's 4f, which r²SCAN misplaces.", "The remaining notes are on the crystal's structure and ground state.", "The crystal's strongest bonds, judged by their lengths, formed layers before its relaxation, and now form a three-dimensional network.", "Learned potentials relaxed some other structures of this formula and put them higher, and DFT didn't calculate them, so one may still be lower.", "A distortion to a lower symmetry strains the crystal by up to 0.2% and shifts atoms by up to 0.02 Å, which is averaged out in the structure that is given."]}, "run_times": {"this_property": ["r²SCAN+rVV10 single point with band energies, 5 runs (6 atoms, 294 k-points, spin-polarised): from 32 s (bands at 80 k-points) to 38 s (bands at 320 k-points) on 16 vCPUs (AMD EPYC), summing to 2.9 min.", "BoltzTraP2, band interpolation and Boltzmann transport (6 atoms, 8 bands, 198 irreducible k-points): 5 s on 4 vCPUs (AMD EPYC).", "Together these used 46 vCPU-minutes."]}}